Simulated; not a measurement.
{"material": "Ccce AuSn₄(001) on Pnma CoB(001)", "family": "joints between two conductors", "design": {"substrate": "CoB", "film": "AuSn4", "fit": 1}, "method": "One abrupt interface between two stoichiometric slabs in vacuum, at 0 K, with the film strained to the substrate. Indices are on the axes of each space group's standard setting. Each crystal was relaxed beforehand in r²SCAN+rVV10 in VASP. The learned potential PET-MAD ranked its faces and endings, and with D3 chose the arrangement, and but for magnetic metals and some other magnets set the film's thinning and inner displacements and each slab's far face, which DFT holds as they are. r²SCAN+rVV10 in our DFT code (PAW, 480 eV, dipole correction) relaxed up to 6 Å on each side of the interface, and the same atoms of each slab alone, for up to three pairs of endings. The values are those of the pair with the highest work of separation less the cost of its two cuts, which is the potential's less what the bare slabs gain in DFT.", "check_against_measurements": {"summary": "The works were compared with published values for 30 pairs. The 6 pairs of solid elements, whose values rest on estimated surface energies, were 0.27 J/m² off (root mean square), but the 24 of a metal on a carbide, nitride or boride, mostly measured as liquid drops and then raised by 28% (the median by which the solid metals' calculated surface energies exceed their liquids' measured surface tensions), were 1.3 J/m² too high on average, and their differences hardly beat predicting none (1.15 against 1.26 J/m²). The work functions of 41 faces, nearly all of elements, were 0.31 eV off, and 0.11 eV too low on average. Works between other compounds, and the distance, are unchecked. About a fifth of the library was added after this comparison: most of its magnets, ordered alloys and semimetals, every crystal of over 24 atoms, and those with Pr, Nd or a noble gas.", "properties": {"work of separation": {"bar": "missed, with an error in a change of 1.18 J/m², against a bar of 0.45 and 1.44 for predicting no change", "least_change_taken_as_resolved": "1.45 J/m²"}, "contact potential": {"bar": "missed, with an error in a change of 0.41 eV, against a bar of 0.30 and 0.82 for predicting no change", "least_change_taken_as_resolved": "0.45 eV"}}}, "warnings": ["Nothing tests how far the two crystals would react in time, or whether this interface could be grown. Other faces, endings or oxygen contents can give very different values."], "caution": "Some of these results are doubtful; see the notes after them.", "substrate": {"formula": "CoB", "space_group": "Pnma", "lattice_lengths_A": [5.106, 3.041, 3.88], "face": "(001)", "cells_in_the_ending": 1, "outer_planes_before_relaxing": "CoB, CoB at 1.0 Å, CoB at 1.9 Å, CoB at 2.9 Å", "on_the_relaxed_bare_face": "each element's outermost atom lies at a depth of 0.0 Å for B and 0.0 Å for Co", "bare_work_function_eV": 5.27}, "film": {"formula": "AuSn4", "space_group": "Ccce", "lattice_lengths_A": [6.533, 11.803, 6.516], "face": "(001)", "cells_in_the_ending": 1, "outer_planes_before_relaxing": "Sn₂, Au at 1.1 Å, Sn₂ at 2.2 Å", "on_the_relaxed_bare_face": "each element's outermost atom lies at a depth of 0.0 Å for Sn and 1.3 Å for Au", "note": "The lattice lengths are the unstrained crystal's, and the bare levels the strained film's.", "bare_work_function_eV": 4.28}, "fit": "3 cells of AuSn₄(001) on 8 of CoB(001), with [3-10] along [1-10], in 124.2 Å² and 252 atoms; the film is strained by +4.2% and +3.1% in the plane and −3.7% along its normal", "values": {"work_of_separation_J_per_m2": 2.55, "shortest_distance_across_A": 2.19, "contact_potential_eV": -0.99}, "standard_errors": {}, "definitions": {"work_of_separation_J_per_m2": "The energy to part the interface into two relaxed slabs, with the film still strained.", "shortest_distance_across_A": "The shortest distance between an atom of the substrate and one of the film.", "contact_potential_eV": "The film's work function less the substrate's, on the bare faces that join."}, "search": ["the learned potential PET-MAD, with D3's dispersion, relaxed 32 placings of 2 pairs of endings, and has a work of separation of 2.49 J/m² for this one", "CoB ends, before relaxing and in one cell of its face, in CoB, CoB at 1.0 Å, CoB at 1.9 Å, CoB at 2.9 Å", "AuSn₄ ends, before relaxing and in one cell of its face, in Sn₂, Au at 1.1 Å, Sn₂ at 2.2 Å"], "other_endings": ["in the same DFT with CoB ending in another arrangement of the same planes, which ranks 0.22 J/m² behind: contact potential −0.68 eV and work of separation 2.19 J/m², with a bare work function of 4.96 eV for CoB and Au–B nearest across (its joined cell's furthest atom, of Au, moved 2.67 Å; less sure, for a rearranged joined cell and a slab that may have changed form)"], "bonding": "shortest distance across 2.19 Å (Au–B, the film's atom first); contacts within 1.17 times their covalent radii and 0.7 Å of both atoms' shortest: Au–B 4.0 per nm² at 2.19–2.45 Å, Sn–Co 17.7 per nm² at 2.49–2.84 Å, Sn–B 1.6 per nm² at 2.56–2.60 Å, Au–Co 4.8 per nm² at 2.71–2.91 Å", "structure": {"cell_A": [[6.082, 10.211, 0.0], [-6.082, 10.211, 0.0], [0.0, 0.0, 38.4]], "symbols": "Co B B Co Co B B Co Co B B Co Co B B Co Co B B Co Co B B Co Co B B Co Co B B Co Co B B Co Co B B Co Co B B Co Co B B Co Co B B Co Co B B Co Co B B Co Co B B Co Co B B Co Co B B Co Co B B Co Co B B Co Co B B Co Co B B Co Co B B Co Co B B Co Co B B Co Co B B Co Co B B Co Co B B Co Co B B Co Co B B Co Co B B Co Co B B Co Co B B Co Co B B Co Co B B Co Co B B Co Co B B Co Co B B Co Co B B Co Co B B Co Co B B Co Co B B Co Co B B Co Co B B Co Co B B Co Co B B Co Co B B Co Co B B Co Sn Sn Au Sn Sn Sn Sn Au Sn Sn Sn Sn Au Sn Sn Sn Sn Au Sn Sn Sn Sn Au Sn Sn Sn Sn Au Sn Sn Sn Sn Au Sn Sn Sn Sn Au Sn Sn Sn Sn Au Sn Sn Sn Sn Au Sn Sn Sn Sn Au Sn Sn Sn Sn Au Sn Sn", "substrate_atoms": 192, "positions_from_the_learned_potential_A": [[-0.76, 8.71, 7.62], [-2.28, 9.98, 7.62], [-0.76, 5.45, 8.23], [-2.28, 6.74, 8.49], [-2.28, 9.25, 9.49], [-0.76, 7.86, 9.44], [-2.28, 7.45, 10.41], [-0.76, 6.03, 10.41], [-0.76, 8.58, 11.39], [-2.28, 10.05, 11.37], [-0.76, 5.27, 12.34], [-2.28, 6.75, 12.34], [-2.28, 9.31, 13.3], [-0.76, 7.82, 13.3], [-2.28, 7.5, 14.26], [-0.76, 6.02, 14.26], [-0.76, 8.58, 15.23], [-2.28, 10.03, 15.22], [-0.75, 5.29, 16.21], [-2.27, 6.72, 16.17], [-2.27, 9.29, 17.16], [-0.76, 7.92, 17.24], [-2.25, 7.46, 18.05], [-0.73, 6.14, 18.11], [-0.76, 13.81, 7.62], [-2.28, 15.08, 7.62], [-0.76, 10.56, 8.23], [-2.28, 11.84, 8.49], [-2.28, 14.35, 9.49], [-0.76, 12.96, 9.44], [-2.28, 12.56, 10.41], [-0.76, 11.14, 10.41], [-0.76, 13.69, 11.39], [-2.28, 15.15, 11.37], [-0.76, 10.38, 12.34], [-2.28, 11.86, 12.34], [-2.28, 14.41, 13.3], [-0.76, 12.93, 13.3], [-2.28, 12.6, 14.26], [-0.76, 11.13, 14.25], [-0.76, 13.69, 15.23], [-2.28, 15.13, 15.23], [-0.76, 10.39, 16.18], [-2.28, 11.83, 16.14], [-2.27, 14.37, 17.14], [-0.75, 13.0, 17.21], [-2.26, 12.57, 18.05], [-0.76, 11.24, 18.03], [-3.8, 13.81, 7.62], [0.76, 4.87, 7.62], [-3.8, 10.56, 8.23], [0.76, 1.63, 8.49], [0.76, 4.14, 9.49], [-3.8, 12.96, 9.44], [0.76, 2.35, 10.41], [-3.8, 11.14, 10.41], [-3.8, 13.69, 11.39], [0.76, 4.94, 11.37], [-3.8, 10.38, 12.34], [0.76, 1.65, 12.34], [0.76, 4.2, 13.3], [-3.8, 12.93, 13.3], [0.76, 2.39, 14.26], [-3.81, 11.13, 14.26], [-3.81, 13.69, 15.24], [0.76, 4.92, 15.24], [-3.79, 10.4, 16.2], [0.75, 1.6, 16.18], [0.75, 4.13, 17.17], [-3.8, 12.97, 17.23], [0.75, 2.3, 18.06], [-3.73, 11.23, 18.1], [2.28, 8.71, 7.62], [0.76, 9.98, 7.62], [2.28, 5.45, 8.23], [0.76, 6.74, 8.49], [0.76, 9.25, 9.49], [2.28, 7.86, 9.44], [0.76, 7.45, 10.41], [2.28, 6.03, 10.41], [2.28, 8.58, 11.39], [0.76, 10.05, 11.37], [2.28, 5.27, 12.34], [0.76, 6.75, 12.34], [0.76, 9.31, 13.3], [2.28, 7.82, 13.3], [0.76, 7.5, 14.26], [2.28, 6.02, 14.26], [2.29, 8.58, 15.23], [0.77, 10.03, 15.21], [2.28, 5.29, 16.21], [0.76, 6.73, 16.16], [0.76, 9.29, 17.14], [2.29, 7.89, 17.23], [0.77, 7.49, 18.05], [2.26, 6.1, 18.09], [2.28, 13.81, 7.62], [0.76, 15.08, 7.62], [2.28, 10.56, 8.23], [0.76, 11.84, 8.49], [0.76, 14.35, 9.49], [2.28, 12.96, 9.44], [0.76, 12.56, 10.41], [2.28, 11.14, 10.41], [2.28, 13.69, 11.39], [0.76, 15.15, 11.37], [2.28, 10.38, 12.34], [0.76, 11.86, 12.34], [0.76, 14.41, 13.3], [2.28, 12.93, 13.3], [0.76, 12.6, 14.25], [2.28, 11.13, 14.25], [2.28, 13.7, 15.22], [0.76, 15.14, 15.22], [2.28, 10.4, 16.19], [0.77, 11.82, 16.13], [0.77, 14.37, 17.15], [2.28, 13.0, 17.18], [0.76, 12.55, 18.02], [2.28, 11.23, 18.07], [-3.8, 8.71, 7.62], [-5.32, 9.98, 7.62], [2.28, 15.66, 8.23], [0.76, 16.95, 8.49], [-5.32, 9.25, 9.49], [-3.8, 7.86, 9.44], [0.76, 17.67, 10.41], [2.28, 16.24, 10.41], [-3.8, 8.58, 11.39], [-5.32, 10.05, 11.37], [2.28, 15.48, 12.34], [0.76, 16.97, 12.34], [-5.32, 9.31, 13.3], [-3.8, 7.82, 13.3], [0.76, 17.71, 14.26], [2.28, 16.24, 14.26], [-3.8, 8.58, 15.23], [-5.33, 10.03, 15.24], [2.28, 15.52, 16.2], [0.75, 16.94, 16.15], [-5.32, 9.32, 17.18], [-3.79, 7.9, 17.16], [0.75, 17.69, 18.02], [2.28, 16.36, 18.08], [-0.76, 18.92, 7.62], [3.8, 9.98, 7.62], [-0.76, 15.66, 8.23], [3.8, 6.74, 8.49], [3.8, 9.25, 9.49], [-0.76, 18.07, 9.44], [3.8, 7.45, 10.41], [-0.76, 16.24, 10.41], [-0.76, 18.79, 11.39], [3.8, 10.05, 11.37], [-0.76, 15.48, 12.34], [3.8, 6.75, 12.34], [3.8, 9.31, 13.3], [-0.76, 18.04, 13.3], [3.8, 7.5, 14.26], [-0.76, 16.24, 14.26], [-0.76, 18.8, 15.24], [3.8, 10.03, 15.24], [-0.75, 15.5, 16.19], [3.81, 6.71, 16.16], [3.8, 9.24, 17.18], [-0.76, 18.12, 17.23], [3.8, 7.41, 18.05], [-0.72, 16.35, 18.12], [-0.76, 3.6, 7.62], [-2.28, 4.87, 7.62], [5.32, 10.56, 8.23], [3.8, 11.84, 8.49], [-2.28, 4.14, 9.49], [-0.76, 2.75, 9.44], [3.8, 12.56, 10.41], [5.32, 11.14, 10.41], [-0.76, 3.47, 11.39], [-2.28, 4.94, 11.37], [5.32, 10.38, 12.34], [3.8, 11.86, 12.34], [-2.28, 4.2, 13.3], [-0.76, 2.72, 13.3], [3.8, 12.6, 14.26], [5.32, 11.13, 14.26], [-0.76, 3.48, 15.23], [-2.28, 4.92, 15.22], [5.31, 10.4, 16.21], [3.79, 11.84, 16.14], [-2.29, 4.22, 17.15], [-0.78, 2.81, 17.24], [3.77, 12.64, 18.04], [5.21, 11.25, 18.07], [-2.87, 11.67, 30.76], [0.21, 12.36, 30.78], [1.69, 3.49, 29.68], [3.25, 5.78, 29.04], [0.12, 8.02, 29.04], [-2.76, 12.47, 27.75], [0.05, 11.56, 27.77], [1.69, 6.9, 26.81], [-2.78, 14.87, 25.8], [0.1, 9.15, 25.81], [-2.79, 11.47, 24.73], [0.09, 12.56, 24.73], [1.57, 3.5, 23.81], [-2.43, 14.77, 22.43], [0.05, 8.13, 22.72], [-2.16, 11.31, 20.27], [1.07, 12.08, 21.76], [0.84, 7.19, 20.25], [-2.27, 14.87, 19.6], [0.61, 9.92, 19.69], [-2.87, 4.86, 30.76], [0.21, 5.55, 30.78], [1.69, 17.11, 29.68], [-2.84, 9.19, 29.04], [0.12, 1.21, 29.04], [-2.76, 5.66, 27.75], [0.05, 4.76, 27.77], [-4.39, 10.3, 26.81], [-2.78, 8.06, 25.8], [0.1, 2.34, 25.81], [3.29, 14.87, 24.73], [0.09, 5.75, 24.73], [1.71, 17.15, 23.89], [-2.86, 8.44, 22.14], [-5.11, 11.22, 22.72], [-0.97, 3.7, 22.12], [0.66, 4.46, 19.69], [-3.69, 8.66, 19.48], [-2.24, 6.03, 20.23], [-5.39, 10.78, 19.94], [3.21, 8.27, 30.76], [0.21, 19.16, 30.78], [1.69, 10.3, 29.68], [3.25, 12.59, 29.04], [0.12, 14.83, 29.04], [3.32, 9.06, 27.75], [0.05, 18.37, 27.77], [1.69, 13.71, 26.81], [3.3, 11.47, 25.8], [0.1, 15.96, 25.81], [3.29, 8.06, 24.73], [0.09, 19.36, 24.73], [1.64, 10.23, 23.84], [3.96, 10.9, 22.47], [0.48, 15.06, 22.58], [3.11, 7.39, 21.8], [-0.1, 17.53, 20.45], [3.43, 12.61, 20.21], [3.79, 9.7, 19.69], [1.16, 14.64, 19.65]], "relaxed_positions_A": [[-0.76, 8.71, 7.62], [-2.28, 9.98, 7.62], [-0.76, 5.45, 8.23], [-2.28, 6.74, 8.49], [-2.28, 9.25, 9.49], [-0.76, 7.86, 9.44], [-2.28, 7.45, 10.41], [-0.76, 6.03, 10.41], [-0.76, 8.58, 11.39], [-2.28, 10.05, 11.37], [-0.76, 5.27, 12.34], [-2.28, 6.75, 12.34], [-2.28, 9.31, 13.3], [-0.76, 7.82, 13.3], [-2.28, 7.49, 14.27], [-0.76, 6.01, 14.28], [-0.76, 8.57, 15.24], [-2.28, 10.02, 15.24], [-0.74, 5.29, 16.23], [-2.26, 6.72, 16.19], [-2.28, 9.32, 17.21], [-0.75, 7.95, 17.27], [-2.25, 7.46, 18.07], [-0.69, 6.15, 18.14], [-0.76, 13.81, 7.62], [-2.28, 15.08, 7.62], [-0.76, 10.56, 8.23], [-2.28, 11.84, 8.49], [-2.28, 14.35, 9.49], [-0.76, 12.96, 9.44], [-2.28, 12.56, 10.41], [-0.76, 11.14, 10.41], [-0.76, 13.69, 11.39], [-2.28, 15.15, 11.37], [-0.76, 10.38, 12.34], [-2.28, 11.86, 12.34], [-2.28, 14.41, 13.3], [-0.76, 12.93, 13.3], [-2.28, 12.6, 14.27], [-0.76, 11.12, 14.28], [-0.76, 13.67, 15.25], [-2.28, 15.13, 15.25], [-0.77, 10.4, 16.21], [-2.28, 11.81, 16.18], [-2.29, 14.39, 17.19], [-0.76, 13.03, 17.29], [-2.27, 12.57, 18.07], [-0.77, 11.24, 18.08], [-3.8, 13.81, 7.62], [0.76, 4.87, 7.62], [-3.8, 10.56, 8.23], [0.76, 1.63, 8.49], [0.76, 4.14, 9.49], [-3.8, 12.96, 9.44], [0.76, 2.35, 10.41], [-3.8, 11.14, 10.41], [-3.8, 13.69, 11.39], [0.76, 4.94, 11.37], [-3.8, 10.38, 12.34], [0.76, 1.65, 12.34], [0.76, 4.2, 13.3], [-3.8, 12.93, 13.3], [0.76, 2.39, 14.28], [-3.81, 11.12, 14.28], [-3.8, 13.67, 15.25], [0.76, 4.92, 15.24], [-3.81, 10.39, 16.23], [0.74, 1.61, 16.21], [0.76, 4.16, 17.2], [-3.8, 12.99, 17.26], [0.75, 2.31, 18.09], [-3.76, 11.25, 18.13], [2.28, 8.71, 7.62], [0.76, 9.98, 7.62], [2.28, 5.45, 8.23], [0.76, 6.74, 8.49], [0.76, 9.25, 9.49], [2.28, 7.86, 9.44], [0.76, 7.45, 10.41], [2.28, 6.03, 10.41], [2.28, 8.58, 11.39], [0.76, 10.05, 11.37], [2.28, 5.27, 12.34], [0.76, 6.75, 12.34], [0.76, 9.31, 13.3], [2.28, 7.82, 13.3], [0.76, 7.49, 14.27], [2.28, 6.02, 14.28], [2.28, 8.57, 15.24], [0.76, 10.03, 15.24], [2.27, 5.29, 16.22], [0.75, 6.73, 16.17], [0.75, 9.33, 17.19], [2.28, 7.92, 17.23], [0.78, 7.55, 18.1], [2.21, 6.14, 18.08], [2.28, 13.81, 7.62], [0.76, 15.08, 7.62], [2.28, 10.56, 8.23], [0.76, 11.84, 8.49], [0.76, 14.35, 9.49], [2.28, 12.96, 9.44], [0.76, 12.56, 10.41], [2.28, 11.14, 10.41], [2.28, 13.69, 11.39], [0.76, 15.15, 11.37], [2.28, 10.38, 12.34], [0.76, 11.86, 12.34], [0.76, 14.41, 13.3], [2.28, 12.93, 13.3], [0.76, 12.6, 14.27], [2.28, 11.12, 14.27], [2.29, 13.69, 15.24], [0.76, 15.13, 15.25], [2.29, 10.4, 16.22], [0.78, 11.83, 16.19], [0.77, 14.37, 17.21], [2.28, 13.02, 17.21], [0.77, 12.53, 18.09], [2.33, 11.24, 18.12], [-3.8, 8.71, 7.62], [-5.32, 9.98, 7.62], [2.28, 15.66, 8.23], [0.76, 16.95, 8.49], [-5.32, 9.25, 9.49], [-3.8, 7.86, 9.44], [0.76, 17.67, 10.41], [2.28, 16.24, 10.41], [-3.8, 8.58, 11.39], [-5.32, 10.05, 11.37], [2.28, 15.48, 12.34], [0.76, 16.97, 12.34], [-5.32, 9.31, 13.3], [-3.8, 7.82, 13.3], [0.76, 17.7, 14.27], [2.28, 16.23, 14.28], [-3.8, 8.57, 15.24], [-5.33, 10.02, 15.25], [2.28, 15.51, 16.22], [0.75, 16.94, 16.18], [-5.36, 9.33, 17.22], [-3.8, 7.88, 17.16], [0.74, 17.68, 18.06], [2.29, 16.35, 18.1], [-0.76, 18.92, 7.62], [3.8, 9.98, 7.62], [-0.76, 15.66, 8.23], [3.8, 6.74, 8.49], [3.8, 9.25, 9.49], [-0.76, 18.07, 9.44], [3.8, 7.45, 10.41], [-0.76, 16.24, 10.41], [-0.76, 18.79, 11.39], [3.8, 10.05, 11.37], [-0.76, 15.48, 12.34], [3.8, 6.75, 12.34], [3.8, 9.31, 13.3], [-0.76, 18.04, 13.3], [3.8, 7.49, 14.27], [-0.76, 16.22, 14.28], [-0.76, 18.78, 15.24], [3.8, 10.02, 15.24], [-0.76, 15.49, 16.23], [3.8, 6.72, 16.2], [3.82, 9.26, 17.19], [-0.77, 18.1, 17.22], [3.79, 7.41, 18.09], [-0.73, 16.35, 18.17], [-0.76, 3.6, 7.62], [-2.28, 4.87, 7.62], [5.32, 10.56, 8.23], [3.8, 11.84, 8.49], [-2.28, 4.14, 9.49], [-0.76, 2.75, 9.44], [3.8, 12.56, 10.41], [5.32, 11.14, 10.41], [-0.76, 3.47, 11.39], [-2.28, 4.94, 11.37], [5.32, 10.38, 12.34], [3.8, 11.86, 12.34], [-2.28, 4.2, 13.3], [-0.76, 2.72, 13.3], [3.8, 12.6, 14.27], [5.32, 11.12, 14.28], [-0.76, 3.47, 15.25], [-2.28, 4.92, 15.24], [5.31, 10.39, 16.22], [3.8, 11.83, 16.16], [-2.29, 4.28, 17.21], [-0.77, 2.83, 17.24], [3.78, 12.67, 18.04], [5.21, 11.26, 18.11], [-2.69, 11.84, 30.75], [0.39, 12.52, 30.78], [1.87, 3.66, 29.68], [3.43, 5.95, 29.04], [0.31, 8.18, 29.04], [-2.58, 12.63, 27.74], [0.24, 11.73, 27.77], [1.87, 7.06, 26.81], [-2.6, 15.03, 25.8], [0.28, 9.32, 25.8], [-2.61, 11.63, 24.73], [0.28, 12.72, 24.73], [1.92, 3.9, 23.66], [-2.02, 13.41, 21.98], [0.19, 8.29, 22.65], [-2.2, 10.95, 20.18], [1.26, 12.22, 21.67], [1.05, 7.19, 20.29], [-2.35, 15.05, 19.65], [0.71, 9.95, 19.72], [-2.69, 5.03, 30.75], [0.39, 5.71, 30.78], [1.87, 17.27, 29.68], [-2.65, 9.35, 29.04], [0.31, 1.37, 29.04], [-2.58, 5.82, 27.74], [0.24, 4.92, 27.77], [-4.21, 10.47, 26.81], [-2.6, 8.23, 25.8], [0.28, 2.51, 25.8], [3.48, 15.04, 24.73], [0.28, 5.91, 24.73], [1.88, 17.29, 23.88], [-2.7, 8.34, 21.99], [-5.13, 11.56, 22.79], [-1.16, 3.7, 22.13], [0.61, 4.46, 19.72], [-3.9, 8.56, 19.5], [-2.23, 5.91, 20.17], [-5.4, 10.82, 20.0], [3.39, 8.43, 30.75], [0.39, 19.33, 30.78], [1.87, 10.47, 29.68], [3.43, 12.76, 29.04], [0.31, 14.99, 29.04], [3.5, 9.23, 27.74], [0.24, 18.54, 27.77], [1.87, 13.87, 26.81], [3.48, 11.63, 25.8], [0.28, 16.12, 25.8], [3.48, 8.23, 24.73], [0.28, 19.53, 24.73], [1.76, 10.39, 23.81], [4.09, 10.72, 22.47], [0.4, 15.25, 22.62], [2.77, 6.32, 22.37], [-0.33, 17.55, 20.54], [3.63, 12.4, 20.2], [3.8, 9.53, 19.7], [1.0, 14.77, 19.68]], "largest_force_eV_per_A": 0.056}, "notes_on_the_results": {"warnings": ["The joined cell has rearranged, moving an atom of Sn in AuSn₄ by 3.2 Å, and another search could end elsewhere.", "In the joined cell, through much of the slab of AuSn₄, some distances between neighbours have changed by about 0.6 Å beyond any strain, so it may no longer have the structure that is named."]}, "run_times": ["structure search with the learned potential PET-MAD and D3 (252 atoms): 827 s on 16 vCPUs (AMD EPYC).", "r²SCAN+rVV10 relaxation of a slab in our DFT code, 5 runs (60 to 252 atoms): 130 to 2,072 s each on 16 vCPUs (AMD EPYC).", "r²SCAN+rVV10 single point of a slab in our DFT code, 2 runs (252 atoms): 559 to 798 s each on 60 vCPUs (Intel Xeon).", "r²SCAN+rVV10 single point of a slab in our DFT code, 3 runs (60 to 192 atoms): 110 to 537 s each on 16 vCPUs (AMD EPYC, Intel Xeon)."]}